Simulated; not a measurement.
{"series": "A molecule breaks one of a surface atom's bonds (the proton's relay: none; the surface: amorphous Si₃N₄ with 4.3 NH₂ and 4.3 NH per nm²; the site: 3; the bond: to NH₂; the atom's end groups: (NH₂); the atom's bonds to the solid: 3)", "what_changes": "the etchant", "about": "These values are gathered from the members' own records, and the series may have further members that aren't given here. A pair of members is compared in the methods that have both. The methods disagree on it if two put it in opposite orders, each by more than any stated margin, and it's otherwise too close to tell if one is within that margin. Signs are counted likewise. A percentage is null where the mean size is within the margin. Agreement between methods doesn't show that they're right.", "quantities": [{"quantity": "the barrier from the lowest earlier minimum on the surface to the saddle, in eV", "methods_and_checks": [{"for": ["HCl", "HF"], "about": "Plane-wave PAW DFT on slabs in VASP 6.6.1, with no zero-point terms. A learned potential proposed the structures, r²SCAN+rVV10 converged them, and any other method is a single point on those. Where 17 saddles from the same search were set against experiments, mostly for small molecules on silicon and metals, r²SCAN+rVV10's energy from the gas was off by 0.38 eV on average (70% of their mean size), and too low in 16. Against seven measured activation energies of eliminations from silanes, halodisilanes and germanes in the gas, r²SCAN+rVV10 with zero-point terms was off by 0.18 eV on average (8%), and missed our mark on the changes between like reactions (0.28 eV off, or about 100% of their mean size). On those molecules ωB97M-V (7%) and CCSD(T) (5%) met our marks. The highest step of one atom's removal didn't predict the measured activation energies of eight whole etches of Si and SiO₂, and missed our mark. Three of those, all by halogens or their atoms, had a stage for which no path to a stable product was found, and the other five were off by 0.8 eV on average (about 80%). These checks, and any counts of repeated searches, are from calculations in our DFT code, another code. The quickest 26 of 28 steps that were searched afresh in both codes had the same sort of outcome, though in one a search found only a part of the path. Their r²SCAN+rVV10 barriers and other energies differed by a mean 0.018 eV (under 2%), and by at most 0.05 eV but for two reaction energies (0.13 and 0.28 eV), whose searches probably found different products. The other 2 weren't compared. RPBE has no dispersion term, so can put a state that dispersion binds, as it does a large adsorbed molecule, far too high. The methods' agreement is therefore also counted without it. A value “on a cluster” is a hybrid's on the slab, corrected to the named method on a cluster that is cut from it, and so isn't independent of that hybrid's."}, {"for": ["H₂O"], "about": "Plane-wave PAW DFT on slabs in VASP 6.6.1, with no zero-point terms. A learned potential proposed the structures, r²SCAN+rVV10 converged them, and any other method is a single point on those. Where 17 saddles from the same search were set against experiments, mostly for small molecules on silicon and metals, r²SCAN+rVV10's energy from the gas was off by 0.38 eV on average (70% of their mean size), and too low in 16. Against seven measured activation energies of eliminations from silanes, halodisilanes and germanes in the gas, r²SCAN+rVV10 with zero-point terms was off by 0.18 eV on average (8%), and missed our mark on the changes between like reactions (0.28 eV off, or about 100% of their mean size). On those molecules ωB97M-V (7%) and CCSD(T) (5%) met our marks. The highest step of one atom's removal didn't predict the measured activation energies of eight whole etches of Si and SiO₂, and missed our mark. Three of those, all by halogens or their atoms, had a stage for which no path to a stable product was found, and the other five were off by 0.8 eV on average (about 80%). These checks, and any counts of repeated searches, are from calculations in our DFT code, another code. The quickest 26 of 28 steps that were searched afresh in both codes had the same sort of outcome, though in one a search found only a part of the path. Their r²SCAN+rVV10 barriers and other energies differed by a mean 0.018 eV (under 2%), and by at most 0.05 eV but for two reaction energies (0.13 and 0.28 eV), whose searches probably found different products. The other 2 weren't compared. RPBE has no dispersion term, so can put a state that dispersion binds, as it does a large adsorbed molecule, far too high. The methods' agreement is therefore also counted without it."}], "members": [{"member": "HCl", "note": "Its own record lists a doubt. Its path starts with one bond already parted, for which no saddle was located. In its adsorbed state a proton is shared or has passed to a base.", "r²SCAN+rVV10": 1.81, "CCSD(T) on a cluster": 1.85, "HSE06-D3(BJ)": 1.87, "rev-vdW-DF2": 1.68, "RPBE": 1.73, "ωB97M-V on a cluster": 1.8}, {"member": "HF", "note": "Its own record lists a doubt.", "r²SCAN+rVV10": 1.02, "CCSD(T) on a cluster": 1.11, "HSE06-D3(BJ)": 1.12, "rev-vdW-DF2": 0.97, "RPBE": 1.16, "ωB97M-V on a cluster": 1.02}, {"member": "H₂O", "note": "Its own record lists a doubt.", "r²SCAN+rVV10": 1.58, "HSE06-D3(BJ)": 1.68, "rev-vdW-DF2": 1.46, "RPBE": 1.65}], "agreement": {"margin": 0.03, "all methods but CCSD(T) on a cluster and RPBE and ωB97M-V on a cluster": {"on_each_member's_sign": {"agree": 3, "disagree": 0}, "on_each_pair's_order": {"agree": 3, "disagree": 0}}, "all methods": {"on_each_member's_sign": {"agree": 3, "disagree": 0}, "on_each_pair's_order": {"agree": 3, "disagree": 0}}, "HSE06-D3(BJ) against r²SCAN+rVV10": {"on_each_member's_sign": {"agree": 3, "disagree": 0}, "on_each_pair's_order": {"agree": 3, "disagree": 0}, "mean_difference": 0.0867, "mean_absolute_difference_as_percent_of_the_mean_size": 5.9, "mean_absolute_difference_in_changes_between_members_as_percent_of_their_mean_size": 5.1}, "rev-vdW-DF2 against r²SCAN+rVV10": {"on_each_member's_sign": {"agree": 3, "disagree": 0}, "on_each_pair's_order": {"agree": 3, "disagree": 0}, "mean_difference": -0.1, "mean_absolute_difference_as_percent_of_the_mean_size": 6.8, "mean_absolute_difference_in_changes_between_members_as_percent_of_their_mean_size": 10.1}, "RPBE against r²SCAN+rVV10": {"on_each_member's_sign": {"agree": 3, "disagree": 0}, "on_each_pair's_order": {"agree": 3, "disagree": 0}, "mean_difference": 0.0433, "mean_absolute_difference_as_percent_of_the_mean_size": 6.6, "mean_absolute_difference_in_changes_between_members_as_percent_of_their_mean_size": 27.8}, "CCSD(T) on a cluster against r²SCAN+rVV10": {"on_each_member's_sign": {"agree": 2, "disagree": 0}, "on_each_pair's_order": {"agree": 1, "disagree": 0}, "mean_difference": 0.065, "mean_absolute_difference_as_percent_of_the_mean_size": 4.6, "mean_absolute_difference_in_changes_between_members_as_percent_of_their_mean_size": 6.3}, "ωB97M-V on a cluster against r²SCAN+rVV10": {"on_each_member's_sign": {"agree": 2, "disagree": 0}, "on_each_pair's_order": {"agree": 1, "disagree": 0}, "mean_difference": -0.005, "mean_absolute_difference_as_percent_of_the_mean_size": 0.4, "mean_absolute_difference_in_changes_between_members_as_percent_of_their_mean_size": 1.3}}}, {"quantity": "the largest rise on the whole way from the reactants to the products, any desorption included, in eV", "methods_and_checks": [{"for": ["HCl", "HF"], "about": "Plane-wave PAW DFT on slabs in VASP 6.6.1, with no zero-point terms. A learned potential proposed the structures, r²SCAN+rVV10 converged them, and any other method is a single point on those. Where 17 saddles from the same search were set against experiments, mostly for small molecules on silicon and metals, r²SCAN+rVV10's energy from the gas was off by 0.38 eV on average (70% of their mean size), and too low in 16. Against seven measured activation energies of eliminations from silanes, halodisilanes and germanes in the gas, r²SCAN+rVV10 with zero-point terms was off by 0.18 eV on average (8%), and missed our mark on the changes between like reactions (0.28 eV off, or about 100% of their mean size). On those molecules ωB97M-V (7%) and CCSD(T) (5%) met our marks. The highest step of one atom's removal didn't predict the measured activation energies of eight whole etches of Si and SiO₂, and missed our mark. Three of those, all by halogens or their atoms, had a stage for which no path to a stable product was found, and the other five were off by 0.8 eV on average (about 80%). These checks, and any counts of repeated searches, are from calculations in our DFT code, another code. The quickest 26 of 28 steps that were searched afresh in both codes had the same sort of outcome, though in one a search found only a part of the path. Their r²SCAN+rVV10 barriers and other energies differed by a mean 0.018 eV (under 2%), and by at most 0.05 eV but for two reaction energies (0.13 and 0.28 eV), whose searches probably found different products. The other 2 weren't compared. RPBE has no dispersion term, so can put a state that dispersion binds, as it does a large adsorbed molecule, far too high. The methods' agreement is therefore also counted without it. A value “on a cluster” is a hybrid's on the slab, corrected to the named method on a cluster that is cut from it, and so isn't independent of that hybrid's."}, {"for": ["H₂O"], "about": "Plane-wave PAW DFT on slabs in VASP 6.6.1, with no zero-point terms. A learned potential proposed the structures, r²SCAN+rVV10 converged them, and any other method is a single point on those. Where 17 saddles from the same search were set against experiments, mostly for small molecules on silicon and metals, r²SCAN+rVV10's energy from the gas was off by 0.38 eV on average (70% of their mean size), and too low in 16. Against seven measured activation energies of eliminations from silanes, halodisilanes and germanes in the gas, r²SCAN+rVV10 with zero-point terms was off by 0.18 eV on average (8%), and missed our mark on the changes between like reactions (0.28 eV off, or about 100% of their mean size). On those molecules ωB97M-V (7%) and CCSD(T) (5%) met our marks. The highest step of one atom's removal didn't predict the measured activation energies of eight whole etches of Si and SiO₂, and missed our mark. Three of those, all by halogens or their atoms, had a stage for which no path to a stable product was found, and the other five were off by 0.8 eV on average (about 80%). These checks, and any counts of repeated searches, are from calculations in our DFT code, another code. The quickest 26 of 28 steps that were searched afresh in both codes had the same sort of outcome, though in one a search found only a part of the path. Their r²SCAN+rVV10 barriers and other energies differed by a mean 0.018 eV (under 2%), and by at most 0.05 eV but for two reaction energies (0.13 and 0.28 eV), whose searches probably found different products. The other 2 weren't compared. RPBE has no dispersion term, so can put a state that dispersion binds, as it does a large adsorbed molecule, far too high. The methods' agreement is therefore also counted without it."}], "members": [{"member": "HCl", "note": "Its own record lists a doubt. Its path starts with one bond already parted, for which no saddle was located. In its adsorbed state a proton is shared or has passed to a base.", "r²SCAN+rVV10": 1.81, "CCSD(T) on a cluster": 1.85, "HSE06-D3(BJ)": 1.87, "rev-vdW-DF2": 1.68, "RPBE": 1.73, "ωB97M-V on a cluster": 1.8}, {"member": "HF", "note": "Its own record lists a doubt.", "r²SCAN+rVV10": 1.02, "CCSD(T) on a cluster": 1.11, "HSE06-D3(BJ)": 1.12, "rev-vdW-DF2": 0.97, "RPBE": 1.16, "ωB97M-V on a cluster": 1.02}, {"member": "H₂O", "note": "Its own record lists a doubt.", "r²SCAN+rVV10": 1.58, "HSE06-D3(BJ)": 1.68, "rev-vdW-DF2": 1.46, "RPBE": 1.65}], "agreement": {"margin": 0.03, "all methods but CCSD(T) on a cluster and RPBE and ωB97M-V on a cluster": {"on_each_member's_sign": {"agree": 3, "disagree": 0}, "on_each_pair's_order": {"agree": 3, "disagree": 0}}, "all methods": {"on_each_member's_sign": {"agree": 3, "disagree": 0}, "on_each_pair's_order": {"agree": 3, "disagree": 0}}, "HSE06-D3(BJ) against r²SCAN+rVV10": {"on_each_member's_sign": {"agree": 3, "disagree": 0}, "on_each_pair's_order": {"agree": 3, "disagree": 0}, "mean_difference": 0.0867, "mean_absolute_difference_as_percent_of_the_mean_size": 5.9, "mean_absolute_difference_in_changes_between_members_as_percent_of_their_mean_size": 5.1}, "rev-vdW-DF2 against r²SCAN+rVV10": {"on_each_member's_sign": {"agree": 3, "disagree": 0}, "on_each_pair's_order": {"agree": 3, "disagree": 0}, "mean_difference": -0.1, "mean_absolute_difference_as_percent_of_the_mean_size": 6.8, "mean_absolute_difference_in_changes_between_members_as_percent_of_their_mean_size": 10.1}, "RPBE against r²SCAN+rVV10": {"on_each_member's_sign": {"agree": 3, "disagree": 0}, "on_each_pair's_order": {"agree": 3, "disagree": 0}, "mean_difference": 0.0433, "mean_absolute_difference_as_percent_of_the_mean_size": 6.6, "mean_absolute_difference_in_changes_between_members_as_percent_of_their_mean_size": 27.8}, "CCSD(T) on a cluster against r²SCAN+rVV10": {"on_each_member's_sign": {"agree": 2, "disagree": 0}, "on_each_pair's_order": {"agree": 1, "disagree": 0}, "mean_difference": 0.065, "mean_absolute_difference_as_percent_of_the_mean_size": 4.6, "mean_absolute_difference_in_changes_between_members_as_percent_of_their_mean_size": 6.3}, "ωB97M-V on a cluster against r²SCAN+rVV10": {"on_each_member's_sign": {"agree": 2, "disagree": 0}, "on_each_pair's_order": {"agree": 1, "disagree": 0}, "mean_difference": -0.005, "mean_absolute_difference_as_percent_of_the_mean_size": 0.4, "mean_absolute_difference_in_changes_between_members_as_percent_of_their_mean_size": 1.3}}}, {"quantity": "the saddle's energy from the gas, in eV", "methods_and_checks": [{"for": ["HCl", "HF"], "about": "Plane-wave PAW DFT on slabs in VASP 6.6.1, with no zero-point terms. A learned potential proposed the structures, r²SCAN+rVV10 converged them, and any other method is a single point on those. Where 17 saddles from the same search were set against experiments, mostly for small molecules on silicon and metals, r²SCAN+rVV10's energy from the gas was off by 0.38 eV on average (70% of their mean size), and too low in 16. Against seven measured activation energies of eliminations from silanes, halodisilanes and germanes in the gas, r²SCAN+rVV10 with zero-point terms was off by 0.18 eV on average (8%), and missed our mark on the changes between like reactions (0.28 eV off, or about 100% of their mean size). On those molecules ωB97M-V (7%) and CCSD(T) (5%) met our marks. The highest step of one atom's removal didn't predict the measured activation energies of eight whole etches of Si and SiO₂, and missed our mark. Three of those, all by halogens or their atoms, had a stage for which no path to a stable product was found, and the other five were off by 0.8 eV on average (about 80%). These checks, and any counts of repeated searches, are from calculations in our DFT code, another code. The quickest 26 of 28 steps that were searched afresh in both codes had the same sort of outcome, though in one a search found only a part of the path. Their r²SCAN+rVV10 barriers and other energies differed by a mean 0.018 eV (under 2%), and by at most 0.05 eV but for two reaction energies (0.13 and 0.28 eV), whose searches probably found different products. The other 2 weren't compared. RPBE has no dispersion term, so can put a state that dispersion binds, as it does a large adsorbed molecule, far too high. The methods' agreement is therefore also counted without it. A value “on a cluster” is a hybrid's on the slab, corrected to the named method on a cluster that is cut from it, and so isn't independent of that hybrid's."}, {"for": ["H₂O"], "about": "Plane-wave PAW DFT on slabs in VASP 6.6.1, with no zero-point terms. A learned potential proposed the structures, r²SCAN+rVV10 converged them, and any other method is a single point on those. Where 17 saddles from the same search were set against experiments, mostly for small molecules on silicon and metals, r²SCAN+rVV10's energy from the gas was off by 0.38 eV on average (70% of their mean size), and too low in 16. Against seven measured activation energies of eliminations from silanes, halodisilanes and germanes in the gas, r²SCAN+rVV10 with zero-point terms was off by 0.18 eV on average (8%), and missed our mark on the changes between like reactions (0.28 eV off, or about 100% of their mean size). On those molecules ωB97M-V (7%) and CCSD(T) (5%) met our marks. The highest step of one atom's removal didn't predict the measured activation energies of eight whole etches of Si and SiO₂, and missed our mark. Three of those, all by halogens or their atoms, had a stage for which no path to a stable product was found, and the other five were off by 0.8 eV on average (about 80%). These checks, and any counts of repeated searches, are from calculations in our DFT code, another code. The quickest 26 of 28 steps that were searched afresh in both codes had the same sort of outcome, though in one a search found only a part of the path. Their r²SCAN+rVV10 barriers and other energies differed by a mean 0.018 eV (under 2%), and by at most 0.05 eV but for two reaction energies (0.13 and 0.28 eV), whose searches probably found different products. The other 2 weren't compared. RPBE has no dispersion term, so can put a state that dispersion binds, as it does a large adsorbed molecule, far too high. The methods' agreement is therefore also counted without it."}], "members": [{"member": "HCl", "note": "Its own record lists a doubt. Its path starts with one bond already parted, for which no saddle was located. In its adsorbed state a proton is shared or has passed to a base.", "r²SCAN+rVV10": 0.45, "CCSD(T) on a cluster": 0.65, "HSE06-D3(BJ)": 0.48, "rev-vdW-DF2": 0.38, "RPBE": 1.02, "ωB97M-V on a cluster": 0.52}, {"member": "HF", "note": "Its own record lists a doubt.", "r²SCAN+rVV10": 0.01, "CCSD(T) on a cluster": 0.27, "HSE06-D3(BJ)": 0.17, "rev-vdW-DF2": 0.0, "RPBE": 0.52, "ωB97M-V on a cluster": 0.14}, {"member": "H₂O", "note": "Its own record lists a doubt.", "r²SCAN+rVV10": 0.84, "HSE06-D3(BJ)": 0.97, "rev-vdW-DF2": 0.77, "RPBE": 1.39}], "agreement": {"margin": 0.03, "all methods but CCSD(T) on a cluster and RPBE and ωB97M-V on a cluster": {"on_each_member's_sign": {"agree": 2, "disagree": 0, "too_close_to_tell": 1}, "on_each_pair's_order": {"agree": 3, "disagree": 0}}, "all methods": {"on_each_member's_sign": {"agree": 2, "disagree": 0, "too_close_to_tell": 1}, "on_each_pair's_order": {"agree": 3, "disagree": 0}}, "HSE06-D3(BJ) against r²SCAN+rVV10": {"on_each_member's_sign": {"agree": 2, "disagree": 0, "too_close_to_tell": 1}, "on_each_pair's_order": {"agree": 3, "disagree": 0}, "mean_difference": 0.107, "mean_absolute_difference_as_percent_of_the_mean_size": 24.6, "mean_absolute_difference_in_changes_between_members_as_percent_of_their_mean_size": 15.7}, "rev-vdW-DF2 against r²SCAN+rVV10": {"on_each_member's_sign": {"agree": 2, "disagree": 0, "too_close_to_tell": 1}, "on_each_pair's_order": {"agree": 3, "disagree": 0}, "mean_difference": -0.05, "mean_absolute_difference_as_percent_of_the_mean_size": 11.5, "mean_absolute_difference_in_changes_between_members_as_percent_of_their_mean_size": 7.2}, "RPBE against r²SCAN+rVV10": {"on_each_member's_sign": {"agree": 2, "disagree": 0, "too_close_to_tell": 1}, "on_each_pair's_order": {"agree": 3, "disagree": 0}, "mean_difference": 0.543, "mean_absolute_difference_as_percent_of_the_mean_size": 125.4, "mean_absolute_difference_in_changes_between_members_as_percent_of_their_mean_size": 7.2}, "CCSD(T) on a cluster against r²SCAN+rVV10": {"on_each_member's_sign": {"agree": 1, "disagree": 0, "too_close_to_tell": 1}, "on_each_pair's_order": {"agree": 1, "disagree": 0}, "mean_difference": 0.23, "mean_absolute_difference_as_percent_of_the_mean_size": 100.0, "mean_absolute_difference_in_changes_between_members_as_percent_of_their_mean_size": 13.6}, "ωB97M-V on a cluster against r²SCAN+rVV10": {"on_each_member's_sign": {"agree": 1, "disagree": 0, "too_close_to_tell": 1}, "on_each_pair's_order": {"agree": 1, "disagree": 0}, "mean_difference": 0.1, "mean_absolute_difference_as_percent_of_the_mean_size": 43.5, "mean_absolute_difference_in_changes_between_members_as_percent_of_their_mean_size": 13.6}}}, {"quantity": "the adsorption energy, in eV", "methods_and_checks": [{"for": ["HCl", "HF"], "about": "Plane-wave PAW DFT on slabs in VASP 6.6.1, with no zero-point terms. A learned potential proposed the structures, r²SCAN+rVV10 converged them, and any other method is a single point on those. Where 17 saddles from the same search were set against experiments, mostly for small molecules on silicon and metals, r²SCAN+rVV10's energy from the gas was off by 0.38 eV on average (70% of their mean size), and too low in 16. Against seven measured activation energies of eliminations from silanes, halodisilanes and germanes in the gas, r²SCAN+rVV10 with zero-point terms was off by 0.18 eV on average (8%), and missed our mark on the changes between like reactions (0.28 eV off, or about 100% of their mean size). On those molecules ωB97M-V (7%) and CCSD(T) (5%) met our marks. The highest step of one atom's removal didn't predict the measured activation energies of eight whole etches of Si and SiO₂, and missed our mark. Three of those, all by halogens or their atoms, had a stage for which no path to a stable product was found, and the other five were off by 0.8 eV on average (about 80%). These checks, and any counts of repeated searches, are from calculations in our DFT code, another code. The quickest 26 of 28 steps that were searched afresh in both codes had the same sort of outcome, though in one a search found only a part of the path. Their r²SCAN+rVV10 barriers and other energies differed by a mean 0.018 eV (under 2%), and by at most 0.05 eV but for two reaction energies (0.13 and 0.28 eV), whose searches probably found different products. The other 2 weren't compared. RPBE has no dispersion term, so can put a state that dispersion binds, as it does a large adsorbed molecule, far too high. The methods' agreement is therefore also counted without it. A value “on a cluster” is a hybrid's on the slab, corrected to the named method on a cluster that is cut from it, and so isn't independent of that hybrid's."}, {"for": ["H₂O"], "about": "Plane-wave PAW DFT on slabs in VASP 6.6.1, with no zero-point terms. A learned potential proposed the structures, r²SCAN+rVV10 converged them, and any other method is a single point on those. Where 17 saddles from the same search were set against experiments, mostly for small molecules on silicon and metals, r²SCAN+rVV10's energy from the gas was off by 0.38 eV on average (70% of their mean size), and too low in 16. Against seven measured activation energies of eliminations from silanes, halodisilanes and germanes in the gas, r²SCAN+rVV10 with zero-point terms was off by 0.18 eV on average (8%), and missed our mark on the changes between like reactions (0.28 eV off, or about 100% of their mean size). On those molecules ωB97M-V (7%) and CCSD(T) (5%) met our marks. The highest step of one atom's removal didn't predict the measured activation energies of eight whole etches of Si and SiO₂, and missed our mark. Three of those, all by halogens or their atoms, had a stage for which no path to a stable product was found, and the other five were off by 0.8 eV on average (about 80%). These checks, and any counts of repeated searches, are from calculations in our DFT code, another code. The quickest 26 of 28 steps that were searched afresh in both codes had the same sort of outcome, though in one a search found only a part of the path. Their r²SCAN+rVV10 barriers and other energies differed by a mean 0.018 eV (under 2%), and by at most 0.05 eV but for two reaction energies (0.13 and 0.28 eV), whose searches probably found different products. The other 2 weren't compared. RPBE has no dispersion term, so can put a state that dispersion binds, as it does a large adsorbed molecule, far too high. The methods' agreement is therefore also counted without it."}], "members": [{"member": "HCl", "note": "Its own record lists a doubt. Its path starts with one bond already parted, for which no saddle was located. In its adsorbed state a proton is shared or has passed to a base.", "r²SCAN+rVV10": -1.36, "CCSD(T) on a cluster": -1.21, "HSE06-D3(BJ)": -1.39, "rev-vdW-DF2": -1.3, "RPBE": -0.71, "ωB97M-V on a cluster": -1.28}, {"member": "HF", "note": "Its own record lists a doubt.", "r²SCAN+rVV10": -1.01, "CCSD(T) on a cluster": -0.83, "HSE06-D3(BJ)": -0.94, "rev-vdW-DF2": -0.97, "RPBE": -0.65, "ωB97M-V on a cluster": -0.88}, {"member": "H₂O", "note": "Its own record lists a doubt.", "r²SCAN+rVV10": -0.74, "HSE06-D3(BJ)": -0.71, "rev-vdW-DF2": -0.69, "RPBE": -0.26}], "agreement": {"margin": 0.03, "all methods but CCSD(T) on a cluster and RPBE and ωB97M-V on a cluster": {"on_each_member's_sign": {"agree": 3, "disagree": 0}, "on_each_pair's_order": {"agree": 3, "disagree": 0}}, "all methods": {"on_each_member's_sign": {"agree": 3, "disagree": 0}, "on_each_pair's_order": {"agree": 3, "disagree": 0}}, "HSE06-D3(BJ) against r²SCAN+rVV10": {"on_each_member's_sign": {"agree": 3, "disagree": 0}, "on_each_pair's_order": {"agree": 3, "disagree": 0}, "mean_difference": 0.0233, "mean_absolute_difference_as_percent_of_the_mean_size": 4.2, "mean_absolute_difference_in_changes_between_members_as_percent_of_their_mean_size": 16.1}, "rev-vdW-DF2 against r²SCAN+rVV10": {"on_each_member's_sign": {"agree": 3, "disagree": 0}, "on_each_pair's_order": {"agree": 3, "disagree": 0}, "mean_difference": 0.05, "mean_absolute_difference_as_percent_of_the_mean_size": 4.8, "mean_absolute_difference_in_changes_between_members_as_percent_of_their_mean_size": 3.2}, "RPBE against r²SCAN+rVV10": {"on_each_member's_sign": {"agree": 3, "disagree": 0}, "on_each_pair's_order": {"agree": 3, "disagree": 0}, "mean_difference": 0.497, "mean_absolute_difference_as_percent_of_the_mean_size": 47.9, "mean_absolute_difference_in_changes_between_members_as_percent_of_their_mean_size": 46.8}, "CCSD(T) on a cluster against r²SCAN+rVV10": {"on_each_member's_sign": {"agree": 2, "disagree": 0}, "on_each_pair's_order": {"agree": 1, "disagree": 0}, "mean_difference": 0.165, "mean_absolute_difference_as_percent_of_the_mean_size": 13.9, "mean_absolute_difference_in_changes_between_members_as_percent_of_their_mean_size": 8.6}, "ωB97M-V on a cluster against r²SCAN+rVV10": {"on_each_member's_sign": {"agree": 2, "disagree": 0}, "on_each_pair's_order": {"agree": 1, "disagree": 0}, "mean_difference": 0.105, "mean_absolute_difference_as_percent_of_the_mean_size": 8.9, "mean_absolute_difference_in_changes_between_members_as_percent_of_their_mean_size": 14.3}}}, {"quantity": "the reaction energy, in eV", "methods_and_checks": [{"for": ["HCl", "HF"], "about": "Plane-wave PAW DFT on slabs in VASP 6.6.1, with no zero-point terms. A learned potential proposed the structures, r²SCAN+rVV10 converged them, and any other method is a single point on those. Where 17 saddles from the same search were set against experiments, mostly for small molecules on silicon and metals, r²SCAN+rVV10's energy from the gas was off by 0.38 eV on average (70% of their mean size), and too low in 16. Against seven measured activation energies of eliminations from silanes, halodisilanes and germanes in the gas, r²SCAN+rVV10 with zero-point terms was off by 0.18 eV on average (8%), and missed our mark on the changes between like reactions (0.28 eV off, or about 100% of their mean size). On those molecules ωB97M-V (7%) and CCSD(T) (5%) met our marks. The highest step of one atom's removal didn't predict the measured activation energies of eight whole etches of Si and SiO₂, and missed our mark. Three of those, all by halogens or their atoms, had a stage for which no path to a stable product was found, and the other five were off by 0.8 eV on average (about 80%). These checks, and any counts of repeated searches, are from calculations in our DFT code, another code. The quickest 26 of 28 steps that were searched afresh in both codes had the same sort of outcome, though in one a search found only a part of the path. Their r²SCAN+rVV10 barriers and other energies differed by a mean 0.018 eV (under 2%), and by at most 0.05 eV but for two reaction energies (0.13 and 0.28 eV), whose searches probably found different products. The other 2 weren't compared. RPBE has no dispersion term, so can put a state that dispersion binds, as it does a large adsorbed molecule, far too high. The methods' agreement is therefore also counted without it. A value “on a cluster” is a hybrid's on the slab, corrected to the named method on a cluster that is cut from it, and so isn't independent of that hybrid's."}, {"for": ["H₂O"], "about": "Plane-wave PAW DFT on slabs in VASP 6.6.1, with no zero-point terms. A learned potential proposed the structures, r²SCAN+rVV10 converged them, and any other method is a single point on those. Where 17 saddles from the same search were set against experiments, mostly for small molecules on silicon and metals, r²SCAN+rVV10's energy from the gas was off by 0.38 eV on average (70% of their mean size), and too low in 16. Against seven measured activation energies of eliminations from silanes, halodisilanes and germanes in the gas, r²SCAN+rVV10 with zero-point terms was off by 0.18 eV on average (8%), and missed our mark on the changes between like reactions (0.28 eV off, or about 100% of their mean size). On those molecules ωB97M-V (7%) and CCSD(T) (5%) met our marks. The highest step of one atom's removal didn't predict the measured activation energies of eight whole etches of Si and SiO₂, and missed our mark. Three of those, all by halogens or their atoms, had a stage for which no path to a stable product was found, and the other five were off by 0.8 eV on average (about 80%). These checks, and any counts of repeated searches, are from calculations in our DFT code, another code. The quickest 26 of 28 steps that were searched afresh in both codes had the same sort of outcome, though in one a search found only a part of the path. Their r²SCAN+rVV10 barriers and other energies differed by a mean 0.018 eV (under 2%), and by at most 0.05 eV but for two reaction energies (0.13 and 0.28 eV), whose searches probably found different products. The other 2 weren't compared. RPBE has no dispersion term, so can put a state that dispersion binds, as it does a large adsorbed molecule, far too high. The methods' agreement is therefore also counted without it."}], "members": [{"member": "HCl", "note": "Its own record lists a doubt. In its adsorbed state a proton is shared or has passed to a base.", "r²SCAN+rVV10": -0.59, "CCSD(T) on a cluster": -0.57, "HSE06-D3(BJ)": -0.64, "rev-vdW-DF2": -0.59, "RPBE": -0.59, "ωB97M-V on a cluster": -0.59}, {"member": "HF", "note": "Its own record lists a doubt.", "r²SCAN+rVV10": -1.06, "CCSD(T) on a cluster": -0.99, "HSE06-D3(BJ)": -0.95, "rev-vdW-DF2": -0.98, "RPBE": -1.18, "ωB97M-V on a cluster": -1.0}, {"member": "H₂O", "note": "Its own record lists a doubt.", "r²SCAN+rVV10": -0.56, "HSE06-D3(BJ)": -0.49, "rev-vdW-DF2": -0.52, "RPBE": -0.6}], "agreement": {"margin": 0.03, "all methods but CCSD(T) on a cluster and RPBE and ωB97M-V on a cluster": {"on_each_member's_sign": {"agree": 3, "disagree": 0}, "on_each_pair's_order": {"agree": 2, "disagree": 0, "too_close_to_tell": 1}}, "all methods": {"on_each_member's_sign": {"agree": 3, "disagree": 0}, "on_each_pair's_order": {"agree": 2, "disagree": 0, "too_close_to_tell": 1}}, "HSE06-D3(BJ) against r²SCAN+rVV10": {"on_each_member's_sign": {"agree": 3, "disagree": 0}, "on_each_pair's_order": {"agree": 2, "disagree": 0, "too_close_to_tell": 1}, "mean_difference": 0.0433, "mean_absolute_difference_as_percent_of_the_mean_size": 10.4, "mean_absolute_difference_in_changes_between_members_as_percent_of_their_mean_size": 32.0}, "rev-vdW-DF2 against r²SCAN+rVV10": {"on_each_member's_sign": {"agree": 3, "disagree": 0}, "on_each_pair's_order": {"agree": 2, "disagree": 0, "too_close_to_tell": 1}, "mean_difference": 0.04, "mean_absolute_difference_as_percent_of_the_mean_size": 5.4, "mean_absolute_difference_in_changes_between_members_as_percent_of_their_mean_size": 16.0}, "RPBE against r²SCAN+rVV10": {"on_each_member's_sign": {"agree": 3, "disagree": 0}, "on_each_pair's_order": {"agree": 2, "disagree": 0, "too_close_to_tell": 1}, "mean_difference": -0.0533, "mean_absolute_difference_as_percent_of_the_mean_size": 7.2, "mean_absolute_difference_in_changes_between_members_as_percent_of_their_mean_size": 24.0}, "CCSD(T) on a cluster against r²SCAN+rVV10": {"on_each_member's_sign": {"agree": 2, "disagree": 0}, "on_each_pair's_order": {"agree": 1, "disagree": 0}, "mean_difference": 0.045, "mean_absolute_difference_as_percent_of_the_mean_size": 5.5, "mean_absolute_difference_in_changes_between_members_as_percent_of_their_mean_size": 10.6}, "ωB97M-V on a cluster against r²SCAN+rVV10": {"on_each_member's_sign": {"agree": 2, "disagree": 0}, "on_each_pair's_order": {"agree": 1, "disagree": 0}, "mean_difference": 0.03, "mean_absolute_difference_as_percent_of_the_mean_size": 3.6, "mean_absolute_difference_in_changes_between_members_as_percent_of_their_mean_size": 12.8}}}]}